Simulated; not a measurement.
{"series": "Exchange of hydroxide, oxide or water for H₂O₂, to give M(IV) with 2 × peroxide, at a net charge of −2", "what_changes": "the element M", "about": "These values are gathered from the members' own records, and the series may have further members that aren't given here. A pair of members is compared in the methods that have both. The methods disagree on it if two put it in opposite orders, each by more than any stated margin, and it's otherwise too close to tell if one is within that margin. Signs are counted likewise. A percentage is null where the mean size is within the margin. Agreement between methods doesn't show that they're right.", "quantities": [{"quantity": "log₁₀ K of exchange, with 12 outer waters", "methods_and_checks": ["Single points in def2-TZVPD and SMD water, with any CCSD(T) in a local approximation (DLPNO) and near its basis limit, on B3LYP-D4's structures and vibrations of the lowest forms that a learned potential proposed, at 25 °C. Any CCSD(T) has ωB97M-V's outer waters. All methods share their arrangements, which scatter by about 6 kJ/mol a solute, so small differences between members may be chance. We found too few measured constants of this sort to check it. As a rough guide, this is the check of our binding constants. Against 553 binding constants that were measured, or follow from measured constants, ωB97M-V's values with 12 outer waters were 2.5 powers of ten off on average (50% of their mean size), with a mean error of +1.8."], "members": [{"member": "Ge", "note": "[Ge(HO₂)(OH)₅]²⁻ + H₂O₂ ⇌ [Ge(HO₂)₂(OH)₄]²⁻ + H₂O.", "ωB97M-V": 2.3, "PBE0-D3(BJ)": 2.6, "r²SCAN-D4": 2.5, "CCSD(T)": 2.9}, {"member": "Sn", "note": "[Sn(HO₂)(OH)₅]²⁻ + H₂O₂ ⇌ [Sn(HO₂)₂(OH)₄]²⁻ + H₂O.", "ωB97M-V": 0.1, "PBE0-D3(BJ)": 0.2, "r²SCAN-D4": -0.3, "CCSD(T)": 0.4}, {"member": "Hf", "note": "[Hf(O₂)(OH)₄(H₂O)]²⁻ + H₂O₂ ⇌ [Hf(HO₂)(O₂)(OH)₃(H₂O)]²⁻ + H₂O.", "ωB97M-V": 2.3, "PBE0-D3(BJ)": 2.6, "r²SCAN-D4": 1.9, "CCSD(T)": 2.6}], "agreement": {"margin": 0.5, "all methods": {"on_each_member's_sign": {"agree": 2, "disagree": 0, "too_close_to_tell": 1}, "on_each_pair's_order": {"agree": 2, "disagree": 0, "too_close_to_tell": 1}}, "PBE0-D3(BJ) against ωB97M-V": {"on_each_member's_sign": {"agree": 2, "disagree": 0, "too_close_to_tell": 1}, "on_each_pair's_order": {"agree": 2, "disagree": 0, "too_close_to_tell": 1}, "mean_difference": 0.233, "mean_absolute_difference_as_percent_of_the_mean_size": 14.9, "mean_absolute_difference_in_changes_between_members_as_percent_of_their_mean_size": 9.1}, "r²SCAN-D4 against ωB97M-V": {"on_each_member's_sign": {"agree": 2, "disagree": 0, "too_close_to_tell": 1}, "on_each_pair's_order": {"agree": 2, "disagree": 0, "too_close_to_tell": 1}, "mean_difference": -0.2, "mean_absolute_difference_as_percent_of_the_mean_size": 21.3, "mean_absolute_difference_in_changes_between_members_as_percent_of_their_mean_size": 27.3}, "CCSD(T) against ωB97M-V": {"on_each_member's_sign": {"agree": 2, "disagree": 0, "too_close_to_tell": 1}, "on_each_pair's_order": {"agree": 2, "disagree": 0, "too_close_to_tell": 1}, "mean_difference": 0.4, "mean_absolute_difference_as_percent_of_the_mean_size": 25.5, "mean_absolute_difference_in_changes_between_members_as_percent_of_their_mean_size": 13.6}}}, {"quantity": "log₁₀ K of exchange, with no outer waters", "methods_and_checks": ["Single points in def2-TZVPD and SMD water, with any CCSD(T) in a local approximation (DLPNO) and near its basis limit, on B3LYP-D4's structures and vibrations of the lowest forms that a learned potential proposed, at 25 °C. Each species' form was chosen by ωB97M-V, allowing for outer waters, and so needn't be its lowest without them, or in another method. We found too few measured constants of this sort to check it. As a rough guide, this is the check of our binding constants. Against 553 binding constants that were measured, or follow from measured constants, ωB97M-V's values with no outer waters were 9.3 powers of ten off on average (185% of their mean size), with a mean error of +9.3."], "members": [{"member": "Ge", "note": "[Ge(HO₂)(OH)₅]²⁻ + H₂O₂ ⇌ [Ge(HO₂)₂(OH)₄]²⁻ + H₂O.", "ωB97M-V": 3.2, "PBE0-D3(BJ)": 3.5, "r²SCAN-D4": 4.4, "LC-ωPBE-D3(BJ)": 3.1, "CCSD(T)": 3.8}, {"member": "Sn", "note": "[Sn(HO₂)(OH)₅]²⁻ + H₂O₂ ⇌ [Sn(HO₂)₂(OH)₄]²⁻ + H₂O.", "ωB97M-V": 1.8, "PBE0-D3(BJ)": 2.1, "r²SCAN-D4": 2.8, "LC-ωPBE-D3(BJ)": 1.6, "CCSD(T)": 2.2}, {"member": "Hf", "note": "[Hf(O₂)(OH)₄(H₂O)]²⁻ + H₂O₂ ⇌ [Hf(HO₂)(O₂)(OH)₃(H₂O)]²⁻ + H₂O.", "ωB97M-V": 2.3, "PBE0-D3(BJ)": 2.7, "r²SCAN-D4": 3.7, "LC-ωPBE-D3(BJ)": 2.0, "CCSD(T)": 2.6}], "agreement": {"margin": 0.5, "all methods": {"on_each_member's_sign": {"agree": 3, "disagree": 0}, "on_each_pair's_order": {"agree": 2, "disagree": 0, "too_close_to_tell": 1}}, "PBE0-D3(BJ) against ωB97M-V": {"on_each_member's_sign": {"agree": 3, "disagree": 0}, "on_each_pair's_order": {"agree": 2, "disagree": 0, "too_close_to_tell": 1}, "mean_difference": 0.333, "mean_absolute_difference_as_percent_of_the_mean_size": 13.7, "mean_absolute_difference_in_changes_between_members_as_percent_of_their_mean_size": 7.1}, "r²SCAN-D4 against ωB97M-V": {"on_each_member's_sign": {"agree": 3, "disagree": 0}, "on_each_pair's_order": {"agree": 2, "disagree": 0, "too_close_to_tell": 1}, "mean_difference": 1.2, "mean_absolute_difference_as_percent_of_the_mean_size": 49.3, "mean_absolute_difference_in_changes_between_members_as_percent_of_their_mean_size": 28.6}, "LC-ωPBE-D3(BJ) against ωB97M-V": {"on_each_member's_sign": {"agree": 3, "disagree": 0}, "on_each_pair's_order": {"agree": 2, "disagree": 0, "too_close_to_tell": 1}, "mean_difference": -0.2, "mean_absolute_difference_as_percent_of_the_mean_size": 8.2, "mean_absolute_difference_in_changes_between_members_as_percent_of_their_mean_size": 14.3}, "CCSD(T) against ωB97M-V": {"on_each_member's_sign": {"agree": 3, "disagree": 0}, "on_each_pair's_order": {"agree": 2, "disagree": 0, "too_close_to_tell": 1}, "mean_difference": 0.433, "mean_absolute_difference_as_percent_of_the_mean_size": 17.8, "mean_absolute_difference_in_changes_between_members_as_percent_of_their_mean_size": 21.4}}}, {"quantity": "the product's shortest bond from the centre to that ligand, in Å", "methods_and_checks": ["B3LYP-D4 in C-PCM water, with no outer waters. Each species' form was chosen by ωB97M-V, allowing for outer waters, and so needn't be its lowest without them, or in another method."], "members": [{"member": "Ge", "note": "In [Ge(HO₂)₂(OH)₄]²⁻.", "B3LYP-D4": 1.988}, {"member": "Sn", "note": "In [Sn(HO₂)₂(OH)₄]²⁻.", "B3LYP-D4": 2.138}, {"member": "Hf", "note": "In [Hf(HO₂)(O₂)(OH)₃(H₂O)]²⁻.", "B3LYP-D4": 2.075}]}]}